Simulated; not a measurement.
{"formula": "Ga4SnSb2Se", "space_group": "I-42m", "property": "band gap under pressure", "method": {"name": "r²SCAN+rVV10, from cells of slightly less and more volume with the shape and atoms relaxed, at 0 K", "program": "dft", "known_error": "In our tests of r²SCAN on nine mostly stiff crystals without moments, the gap's dE/d ln V was on average 1.0 eV from the measured one and its dE/dP 7 meV per GPa, though a soft crystal's error per GPa can be many times that."}, "notes": ["The remaining notes are on the crystal's structure and ground state.", "The ground state's two gaps alone don't show whether spin–orbit coupling has inverted the bands.", "With spin–orbit coupling a gap in r²SCAN+rVV10 is usually too narrow, unless the bands are inverted, so it needn't be nearer the real one than the gap without."], "caution": "Some of these results are doubtful; see the notes after them.", "values": {"gap_slope_with_pressure_meV_per_GPa": 112, "gap_slope_with_log_volume_eV": -5.96, "least_direct_gap_slope_with_log_volume_eV": -5.96, "hydrostatic_bulk_modulus_GPa": 53.4}, "structure": {"cell": {"a": 6.032, "c": 12.081}, "sites": [["Ga", "8i", 0.2473, 0.2473, 0.3778], ["Sn", "2a", 0, 0, 0], ["Sb", "4d", 0, 0.5, 0.25], ["Se", "2b", 0, 0, 0.5]], "relaxed_in": "r²SCAN+rVV10", "starting_structure": "a calculated one from the Alexandria database"}, "ground_state": {"method": "r²SCAN+rVV10", "program": "dft", "energy_above_hull_meV_per_atom": 47, "band_gap_eV": 0.35, "band_gap_with_spin_orbit_eV": 0.23, "magnetic_order": "none"}, "notes_on_the_results": {"notes": ["With 1% less and more volume (steps of 0.01 in ln V), and the shape and atoms relaxed, the pressure changes by +0.55 and −0.52 GPa, which is a bulk modulus of 53.4 GPa. Each 1% of volume changes a by 0.33% and c by 0.34%.", "The r²SCAN+rVV10 gap changes by +60 meV when squeezed and by −59 meV when stretched, so dE/d ln V is −5.96 eV and dE/dP is 111.7 meV per GPa.", "The gap stays direct, so the least direct gap has nearly the same slope.", "Spin–orbit coupling may invert the bands, and these values, which leave it out, could then be far off.", "The remaining notes are on the crystal's structure and ground state.", "In r²SCAN+rVV10, a gap as narrow as this crystal's is often half the real one, or less."]}, "run_times": {"this_property": ["r²SCAN+rVV10 relaxation in a fixed cell, 5 runs (8 atoms, 200 k-points): from 8 s (1 step) to 12 s (3 steps) on 16 vCPUs (AMD EPYC), summing to 51 s.", "r²SCAN+rVV10 single point with band energies, 3 runs (8 atoms, 5×5×5 k-mesh): from 15 s to 16 s (both of those: bands at 37 k-points) on 4 vCPUs (AMD EPYC), summing to 46 s.", "Together these used 17 vCPU-minutes."]}}